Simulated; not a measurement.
{"formula": "Ba2Pt3AgIn4", "space_group": "P-4m2", "property": "relaxed structure and formation energy", "method": {"name": "r²SCAN", "program": "our DFT code", "known_error": "On alloys and other crystals with few anions or none in our tests, it missed measured formation enthalpies by 0.05 eV per atom and volumes by 1.5% on average. Its competing phases and elements may have used any of our builds. Put on one zero, their energies agreed within 0.13 meV per atom in nine of ten, but about one magnetic run in fifty ended in another state."}, "notes": ["A learned potential took the relaxation's first steps, and DFT finished it. No distortion of lower symmetry was looked for, except any that an order of spins or orbitals brings, so the crystal may be unstable against one.", "The values with spin–orbit coupling rest on a further run, with no atom moved. All the others leave it out. In our tests on six compounds, our DFT code and VASP differed by 0.01 eV per atom on average in the coupling's effect on the formation energy.", "The hull is built from a list of measured and predicted phases of these elements, in the same method. Most of those were relaxed by a learned potential and then loosely by DFT, which in a few left the potential's cell as it was.", "In our tests the cohesive energies of 22 transition metals missed by 0.4 eV per atom on average, and a compound carries its elements' errors in proportion.", "The states at the Fermi level are averaged over about 0.1 eV.", "A label such as Pt1 counts that element's sites, in the structure's order.", "The formation energy is relative to bcc Ba, fcc Pt, fcc Ag and tetragonal In.", "Our list of phases has no other structure of this formula, so none was compared."], "values": {"formation_energy_eV_per_atom": -0.697, "energy_above_hull_meV_per_atom": 19, "cohesive_energy_eV_per_atom": 4.05, "band_gap_eV": 0.0, "states_at_fermi_level_per_eV_per_atom": 0.53, "unenhanced_sommerfeld_coefficient_mJ_per_K2_per_mol_of_atoms": 1.25, "density_g_per_cm3": 9.47, "volume_Å3_per_atom": 25.01, "magnetic_order": "none", "formation_energy_with_spin_orbit_eV_per_atom": -0.674, "band_gap_with_spin_orbit_eV": 0.0, "states_at_fermi_level_with_spin_orbit_per_eV_per_atom": 0.54, "dimensions_of_bonding": 3, "is_polar": false, "nearest_neighbours_Å": {"Pt–In": 2.69, "Ag–In": 2.76, "Ba–Pt": 3.53}, "neighbours": {"Ba": "6 Pt (2 at 3.53 and 4 at 3.72 Å), 2 Ag at 3.53 Å and 9 In (4 at 3.65, 4 at 3.66 and 1 at 3.86 Å)", "Pt1": "4 In at 2.76 Å, 4 Ag at 3.44 Å and 4 Ba at 3.53 Å", "Pt2": "5 In (1 at 2.69 and 4 at 2.76 Å) and 4 Ba at 3.72 Å", "Ag": "4 In at 2.76 Å, 4 Pt at 3.44 Å and 4 Ba at 3.53 Å", "In1 and In2": "4 Pt at 2.76 Å, 4 In at 3.44 Å and 4 Ba at 3.65 Å", "In3": "3 Pt (1 at 2.69 and 2 at 2.76 Å), 2 Ag at 2.76 Å and 5 Ba (4 at 3.66 and 1 at 3.86 Å)"}, "lowest_mixture_of_other_formulas": [{"formula": "Ba3Pt4In4", "space_group": "Immm", "share_of_atoms": 0.367, "formation_energy_eV_per_atom": -0.833, "structure_is_from": "OQMD"}, {"formula": "Ba4Pt9In13", "space_group": "P-6m2", "share_of_atoms": 0.347, "formation_energy_eV_per_atom": -0.765, "structure_is_by_analogy": true}, {"formula": "BaPtIn2", "space_group": "Cmcm", "share_of_atoms": 0.187, "formation_energy_eV_per_atom": -0.779, "structure_is_from": "the Materials Project"}, {"formula": "Ag", "share_of_atoms": 0.1}], "energy_above_that_mixture_meV_per_atom": 19}, "structure": {"cell": {"a": 4.863, "c": 10.578}, "sites": [["Ba", "2g", 0, 0.5, 0.2423], ["Pt", "1a", 0, 0, 0], ["Pt", "2g", 0, 0.5, 0.623], ["Ag", "1b", 0.5, 0.5, 0], ["In", "1c", 0.5, 0.5, 0.5], ["In", "1d", 0, 0, 0.5], ["In", "2g", 0, 0.5, 0.8774]], "relaxed_in": "r²SCAN", "before_relaxation": {"source": "a calculated one from the Alexandria database", "space_group": "P-4m2", "cell": {"a": 4.893, "c": 10.719}, "sites": [["Ba", "2g", 0, 0.5, 0.2423], ["Pt", "1a", 0, 0, 0], ["Pt", "2g", 0, 0.5, 0.6233], ["Ag", "1b", 0.5, 0.5, 0], ["In", "1c", 0.5, 0.5, 0.5], ["In", "1d", 0, 0, 0.5], ["In", "2g", 0, 0.5, 0.8767]]}}, "repeats": [{"of": "relaxation and ground state", "report": ["VASP relaxed Ba₂Pt₃AgIn₄ again in r²SCAN, from our DFT code's structure but with its own starting spins, with VASP's own PAW files and energies of the elements. Our DFT code's values are in brackets.", "It has space group P-4m2, with a = 4.854 Å (4.863 Å), c = 10.627 Å (10.578 Å), and no atom shifted by more than 0.008 Å within the cell.", "Formation energy: −0.697 eV per atom (−0.697).", "Volume: 25.04 Å³ per atom (25.01).", "Gap: 0.00 eV (0.00)."], "run_times": {"this_calculation": ["The learned potential PET-OMat, finite-difference Hessian to precondition DFT's relaxation (10 atoms): 11 s on 4 vCPUs (AMD EPYC)."]}}], "notes_on_the_results": {"notes": ["No lower state came from starting with parallel spins."]}, "run_times": {"relaxation_and_ground_state": ["The learned potential PET-MAD, first guess at the structure, which DFT may not use (10 atoms): 10 s on 4 vCPUs (AMD EPYC).", "Our DFT code, r²SCAN single point, 5 runs (10 atoms): from 18 s (128 k-points, light settings) to 39 s (384 k-points) on 4 vCPUs (AMD EPYC), summing to 2.2 min.", "Our DFT code, r²SCAN relaxation (10 atoms, 144 k-points, 6 steps): 39 s on 4 vCPUs (AMD EPYC).", "Our DFT code, r²SCAN relaxation (10 atoms, 384 k-points, 5 steps): 19 s on 16 vCPUs (AMD EPYC).", "Our DFT code, r²SCAN single point with band energies (10 atoms, 192 k-points, bands at 101 k-points): 19 s on 16 vCPUs (AMD EPYC).", "Our DFT code, r²SCAN single point with density of states (10 atoms, 72 k-points, 576-point k-mesh for the density of states): 30 s on 4 vCPUs (AMD EPYC).", "Our DFT code, r²SCAN+SOC single point with density of states (10 atoms, 72 k-points, 576-point k-mesh for the density of states): 39 s on 16 vCPUs (AMD EPYC).", "Together these used 35 vCPU-minutes."]}}